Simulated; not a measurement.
{"formula": "TlCuPO4", "space_group": "C2/c", "property": "vacancy", "of": {"defect": "Tl vacancy", "charge": 0}, "method": {"name": "r²SCAN supercell, relaxed in a fixed cell", "program": "dft", "known_error": "In 25 pure metals the vacancy's energy was 0.3 eV from the measured one on average and up to 1.1 eV off, and five vacancies other than O's in compounds with a gap were 0.2 to 1.1 eV too low; no alloy or metallic compound was checked, and of magnetic compounds only two oxides, whose O vacancies were 0.3 and 0.9 eV too high."}, "notes": ["It is in an antiferromagnetic supercell of 140 atoms that repeats every 10.7 Å.", "In the compound the chemical potential of Tl is at most its element's, and wherever it is lower, the vacancy costs less by as much.", "Only the neutral defect was calculated, though in a crystal with a gap a charged one may cost less.", "The values leave out spin–orbit coupling.", "The remaining notes are on the crystal's structure and ground state.", "r²SCAN can choose the wrong magnetic order, or give one to a crystal that really has none."], "caution": "Some of these results are doubtful; see the notes after them.", "structure": {"cell": {"a": 6.737, "b": 6.938, "c": 17.953, "beta": 93.55}, "sites": [["Tl", "8f", 0.0076, 0.2056, 0.4378], ["Cu", "8f", 0.2484, 0.0755, 0.7494], ["P", "8f", 0.0299, 0.3259, 0.8538], ["O", "8f", 0.0937, 0.1409, 0.6602], ["O", "8f", 0.0944, 0.4888, 0.1616], ["O", "8f", 0.1252, 0.3314, 0.9322], ["O", "8f", 0.1965, 0.3252, 0.7948]], "relaxed_in": "r²SCAN", "starting_structure": "a calculated one from the Materials Project"}, "values": {"formation_energy_with_its_atom_put_in_its_element_eV": 3.08, "the_same_with_no_atom_moved_eV": 3.33, "element_as": "hcp Tl (space group P6_3/mmc)", "change_of_net_moment_muB": null}, "ground_state": {"method": "r²SCAN", "program": "dft", "energy_above_hull_meV_per_atom": 0, "magnetic_order": "antiferromagnetic"}, "notes_on_the_results": {"notes": ["Relaxing moves the nearest atoms: 4 O by 0.01 to 0.13 Å outwards.", "It has a net moment of 0.62 μB. This cell's electrons don't divide between the spins in whole numbers, as a lone defect's would, so its moment is unsure. The crystal's gap in r²SCAN is 1.66 eV, and the vacancy leaves 1.0 holes in the valence band or near it.", "Many real oxides, nitrides and halides trap a hole on one or two anions beside a cation's vacancy, and a functional without exact exchange tends to spread it. So such a vacancy's empty levels may lie much deeper in the gap, and nothing here shows that it is a shallow acceptor.", "A learned potential (PET-OMat) gave DFT its first guess, and found no other low minimum by pushing the atoms around this vacancy.", "The remaining notes are on the crystal's structure and ground state.", "Without a U, the gap in r²SCAN of a compound with moments on an open d shell can be several times too narrow."]}, "run_times": {"this_property": ["The learned potential PET-OMat, relaxations of a supercell with a vacancy (139 atoms, 1 defect position): 5.3 min on 16 vCPUs (Intel Xeon).", "r²SCAN relaxation in a fixed cell, 2 runs (4 k-points, spin-polarised): 2.0 min (139 atoms, 5 steps) and 2.2 min (140 atoms, 6 steps) on 16 vCPUs (AMD EPYC).", "r²SCAN single point, 4 runs (spin-polarised): from 30 s (28 atoms, 40 k-points) to 2.6 min (139 atoms, 8 k-points) on 16 vCPUs (AMD EPYC), summing to 6.8 min.", "r²SCAN single point (28 atoms, 20 k-points, spin-polarised): 49 s on 4 vCPUs (Intel Xeon).", "Together these used 4.4 vCPU-hours.", "Its runs, timed or not, include those on the perfect crystal, but not any shared ones behind its element's energy."]}}